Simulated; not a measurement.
{"formula": "NbO2", "space_group": "I4_1/a", "property": "point defect", "of": {"defect": "Cl on O's site", "site": ["O", "16f", 0.1027, 0.4012, 0.0078]}, "method": {"name": "r²SCAN supercell at one k-point, searched from several starting structures in PBEsol, corrected for its size, and set against HSE06's band edges", "program": "VASP 6.6.1, with our DFT code for the band edges and the permittivity, and pydefect 0.10.1 for the correction"}, "notes": ["Charges from +1 to −1 were calculated, in a supercell of 72 atoms whose images lie 9.7 Å apart. There, at one mean-value k-point, away from Γ, VASP relaxed twelve defect structures with PBEsol, and then, with r²SCAN, the best at each charge that the defect held. A relaxation stops, often at its first step in the second functional, once it is predicted to gain under 4 meV more in the first or 8 meV in the second, and that gain is counted. One that runs out of steps may have up to 50 meV left. The size correction (after Kumagai and Oba) uses a static permittivity of 21 to 32 by axis. Of two sites it is on the one that is lowest at a charge of +1, by 0.48 eV in PBEsol. Its other charges were started only there, and on another site its levels may differ.", "Cl₂ and O₂ are taken as no richer than at 1000 K and 1 bar, and all else is at 0 K.", "Only the nearest neighbours are listed, so longer bonds may be left out.", "The remaining notes are on the crystal's structure and ground state.", "A crystal with this formula and space group has been made, but this one began from another, predicted structure, and needn't have the same arrangement of atoms."], "caution": "Some of these results are doubtful; see the notes after them.", "values": {"host_band_gap_eV": 1.28, "stable_charges": null, "transition_levels": null, "growth_for_these_energies": {"favours_the_defect": "most", "chemical_potentials_from_elements_at_0_K_eV": {"Cl": -1.95, "O": -3.82}, "in_equilibrium_with": ["solid Nb₂O₃ (structure by analogy)", "solid Nb₃O₂Cl₅ from the Materials Project"]}}, "structure": {"origin_choice": 2, "cell": {"a": 9.688, "c": 5.991}, "sites": [["Nb", "16f", 0.0115, 0.0078, 0.2767], ["O", "16f", 0.1027, 0.4012, 0.0078], ["O", "16f", 0.1094, 0.3851, 0.4868]], "relaxed_in": "r²SCAN", "starting_structure": "a calculated one from the Open Quantum Materials Database"}, "ground_state": {"method": "r²SCAN", "program": "our DFT code", "energy_above_hull_meV_per_atom": 0, "magnetic_order": "none"}, "notes_on_the_results": {"notes": ["Aligned by the mean electrostatic potential, HSE06's valence-band top lies 0.45 eV below r²SCAN's, and its conduction-band bottom 0.33 eV above r²SCAN's, whose gap is 0.50 eV with the supercell's settings. Unless it is said below, a deep level stays put while those edges move, so its depth changes by that edge's shift.", "At a charge of +1, it has 3 Nb at 2.35 to 2.41 Å and 3 O at 2.71 to 2.86 Å, where O had 3 Nb at 1.92 to 2.18 Å and 3 O at 2.71 to 2.86 Å. At a charge of −1, it has 3 Nb at 2.36 to 2.41 Å and 3 O at 2.73 to 2.85 Å, where O had 3 Nb at 1.92 to 2.18 Å and 3 O at 2.71 to 2.86 Å, and lies 0.3 Å off the site.", "Not every starting structure settled in the search for a distortion that traps an electron at a charge of +1, so a lower state at a charge of 0 may have been missed.", "These further numbers aren't settled. A state at a charge of 0 isn't counted, since a carrier might trap itself more deeply. If it is counted, then by r²SCAN's own states, at +1, 0 and −1, (+1/0) lies 0.51 eV below the conduction-band bottom, and (0/−1) lies 0.42 eV below the conduction-band bottom.", "At a charge of +1, but for the move of the valence-band top to HSE06's, holes are bound hardly more deeply than in the perfect crystal, if at all, and may lie on the host. So that charge isn't counted. Whether a charge more positive than 0 is stable isn't known, since that turns on an energy that this method can't give. Whether a charge more negative than 0 is stable isn't known, since that turns on an energy that this method can't give.", "These numbers aren't settled, and are only for information. The charges that came out stable are +1 and −1. With the Fermi level at the valence-band top, the formation energy came out at 1.61 eV at a charge of +1, 2.87 eV or less at 0 and 3.23 eV at −1. A bound isn't a run's energy, but that of the next charge with a weakly bound carrier added. Counted from the valence-band top, the runs put the level (+1/−1) at 0.81 eV. In mid-gap the formation energy came out at 2.25 eV.", "The remaining notes are on the crystal's structure and ground state.", "At its size, the gap in r²SCAN is typically 20 to 40% too narrow, by our tests, and can be under half the real one."], "on_the_method": {"known_error": "Twenty donors' levels were 0.15 eV from measured ones on average, but the seven deeper than 0.1 eV were 0.4 off and the worst 1.4; formation energies were 0.5 eV off for Schottky and Frenkel pairs, nearly all in halides, and a like calculation of neutral oxygen vacancies was 0.8 eV off."}}, "run_times": {"this_property": ["Our DFT code, r²SCAN single point (24 atoms, 32 k-points): 9 s on 4 vCPUs (AMD EPYC).", "Our DFT code, HSE06 single point with band energies (24 atoms, 81 k-points, bands at 2 k-points): 2.3 min on 16 vCPUs (AMD EPYC).", "Our DFT code, r²SCAN single point with band energies (24 atoms, 81 k-points, bands at 4 k-points): 13 s on 4 vCPUs (AMD EPYC).", "Our DFT code, r²SCAN DFPT Γ-point phonons, permittivity and Born charges with their ground state (24 atoms, 160 k-points, further k-points of its own for the field's response): 1.9 min on 16 vCPUs (AMD EPYC).", "pydefect, finite-size charge corrections, 11 runs: 2 to 3 s each on 4 vCPUs (AMD EPYC), summing to 24 s.", "Its runs, timed or not, include those on the perfect crystal, and any on an element, but not those behind its hull of competing phases."]}}